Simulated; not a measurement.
{"formula": "HfTa(PO4)3", "space_group": "R3c", "property": "electric field gradients and quadrupole couplings", "method": {"name": "r²SCAN", "program": "dft", "known_error": "In our tests on 74 crystals, 83 quadrupole couplings of various elements lay typically 10% from the measured ones, and within 25% four times in five, though small ones can be far off."}, "notes": ["The gradients are for atoms at rest. Vzz is the tensor's principal value of largest size. A coupling is the size of eQVzz/h, for the isotope's tabulated quadrupole moment Q (Stone, IAEA, INDC(NDS)-0833, 2021). A site's number counts its element's sites in the structure's order.", "Spin–orbit coupling is left out, which can move the gradients at and beside Hf and Ta. In our tests it moved some heavy elements' by next to nothing, and Bi's in Bi₂Se₃ by over half.", "The remaining notes are on the crystal's structure and ground state.", "In a wide-gap oxide of Ti, V, Nb, Ta, Mo or W, the gap in r²SCAN is typically 0 to 15% below the measured edge of absorption, by our tests."], "structure": {"cell": {"a": 8.774, "c": 22.51}, "sites": [["Hf", "6a", 0, 0, -0.0016], ["Ta", "6a", 0, 0, 0.215], ["P", "18b", 0.0564, 0.3805, 0.2745], ["O", "18b", 0.0225, 0.1966, 0.5534], ["O", "18b", 0.0445, 0.1999, 0.2649], ["O", "18b", 0.1447, 0.4601, 0.618], ["O", "18b", 0.1742, 0.4663, 0.3296]], "relaxed_in": "r²SCAN", "starting_structure": "a calculated one from the Materials Project"}, "values": {"sites": {"Hf": {"Vzz_1e21_V_per_m2": 7.84, "asymmetry": 0.0, "isotope": "177Hf", "quadrupole_coupling_size_MHz": 639, "highest_NQR_line_MHz": 137}, "Ta": {"Vzz_1e21_V_per_m2": 0.3, "asymmetry": 0.0, "isotope": "181Ta", "quadrupole_coupling_size_MHz": 22.7, "highest_NQR_line_MHz": 4.86}, "P": {"Vzz_1e21_V_per_m2": -2.28, "asymmetry": 0.34}, "O1": {"Vzz_1e21_V_per_m2": 9.37, "asymmetry": 0.06, "Vzz_axis": "towards a neighbouring P", "isotope": "17O", "quadrupole_coupling_size_MHz": 5.8, "highest_NQR_line_MHz": 1.74}, "O2": {"Vzz_1e21_V_per_m2": 9.82, "asymmetry": 0.09, "Vzz_axis": "towards a neighbouring P", "isotope": "17O", "quadrupole_coupling_size_MHz": 6.08, "highest_NQR_line_MHz": 1.82}, "O3": {"Vzz_1e21_V_per_m2": 9.47, "asymmetry": 0.06, "Vzz_axis": "towards a neighbouring P", "isotope": "17O", "quadrupole_coupling_size_MHz": 5.86, "highest_NQR_line_MHz": 1.76}, "O4": {"Vzz_1e21_V_per_m2": 10.2, "asymmetry": 0.07, "Vzz_axis": "towards a neighbouring P", "isotope": "17O", "quadrupole_coupling_size_MHz": 6.32, "highest_NQR_line_MHz": 1.9}}}, "ground_state": {"method": "r²SCAN", "program": "dft", "energy_above_hull_meV_per_atom": 0, "magnetic_order": "none"}, "notes_on_the_results": {"notes": ["By Löwdin's projections, O2's p orbital along the axis of Vzz holds 1.53 electrons, and the two across it 1.76 each on average; O3's p orbital along the axis of Vzz holds 1.55 electrons, and the two across it 1.77 each on average; O4's p orbital along the axis of Vzz holds 1.54 electrons, and the two across it 1.77 each on average. These counts move charge from anions to cations, so they compare only between sites with like neighbours, and to about 0.03 electron. In our tests such counts followed large changes of a gradient, but not always those of about 10%."]}, "run_times": {"this_property": ["r²SCAN single point with electric field gradients (34 atoms, 108 k-points): 20 s on 16 vCPUs (AMD EPYC).", "r²SCAN single point (34 atoms, 108 k-points): 17 s on 16 vCPUs (AMD EPYC).", "Together these used 9.9 vCPU-minutes."]}}